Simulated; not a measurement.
{"formula": "Rh3Pt4", "space_group": "Immm", "property": "optical response and colour of a metal", "method": {"name": "r²SCAN", "program": "dft", "known_error": "In our tests on 21 metals, its reflectance near 633 nm missed the measured one by 4 percentage points in the median, but by 19 to 28 in copper, TiN and AuAl₂, and in an earlier test by 38 in VN."}, "notes": ["The spectrum is that of independent particles, without local fields or spin–orbit coupling. The free electrons' damping isn't calculated, but taken as 0.1 eV. The transitions between bands are smeared by 0.1 eV, and their lifetimes, which would smooth peaks and dips, are left out.", "A reflectance is a flat surface's at normal incidence, and the colour is that of its mirror reflection in daylight. They and ε are means over polarisations. The film is free-standing and has that mean ε, and the sunlight is AM1.5G. The sphere is far smaller than the wavelength, and a value for a range is a mean over photon energy.", "These are the figures of the magnetic order that is given, and can change much with that order. The plasma energy and colour can be far off if the moments are false.", "The lowest plasmon is taken as the first energy at which ε₁ rises through zero with an ε₂ under 2, or under 5 if that zero is sharp.", "The remaining notes are on the crystal's structure and ground state.", "The magnetic orders were compared without spin–orbit coupling, which is strong on Rh, and can change which is lowest."], "caution": "The crystal's structure or ground state is in some doubt; see the notes after the results.", "values": {"unscreened_plasma_energy_of_free_electrons_eV": 7.41, "least_unscreened_plasma_energy_over_polarisations_eV": 7.19, "polarisation_of_plasmon_and_onset": "none, as they are those of the mean ε", "lowest_plasmon_eV": null, "interband_onset_eV": null, "reflectance_percent": {"450 nm": 74, "550 nm": 77, "633 nm": 79, "650 nm": 79}, "permittivity_at_633_nm": {"ε1": -28, "ε2": 26}, "interband_ε2": {"0.5 eV": 132, "0.75 eV": 73, "1 eV": 56, "1.25 eV": 44, "1.5 eV": 36, "2 eV": 25, "3 eV": 13, "5 eV": 4.3}, "plasmonic_quality_−ε1/ε2_at_633_nm": 1.1, "colour_CIELAB": {"L*": 91, "a*": 0, "b*": 3, "C*": 3}, "sunlight_absorbed_by_an_opaque_piece_percent": 19, "daylight_through_a_10_nm_film_percent": 14, "width_of_hyperbolic_range_eV": 0.0, "absorption_of_a_small_sphere_in_water_um2_per_um3": {"400 to 700 nm": 8.6, "700 to 1350 nm": 1.7}, "mean_interband_ε2_from_800_to_2500_nm": 61}, "structure": {"cell": {"a": 2.743, "b": 3.891, "c": 19.246}, "sites": [["Rh", "2a", 0, 0, 0], ["Rh", "4i", 0, 0, 0.1418], ["Pt", "4i", 0, 0, 0.2869], ["Pt", "4i", 0, 0, 0.429]], "relaxed_in": "r²SCAN", "starting_structure": "a calculated one from the Alexandria database"}, "ground_state": {"method": "r²SCAN", "program": "dft", "energy_above_hull_meV_per_atom": 9, "magnetic_order": "ferromagnetic", "kind_of_order_is_decided_in_this_method": false}, "notes_on_the_results": {"notes": ["The free electrons' plasma energy is 7.41 eV (7.8 along a, 7.2 along b and 7.2 along c). The mean ε₁ first rises through zero at 8.12 eV, but with an ε₂ of 2.9 that is too damped to count as a plasmon. With such a loss a zero counts only if its width is under a fifth of its energy, and this one's width is 7.59 eV. The mean ε has no plasmon up to 24 eV.", "The mean ε₂ of the transitions between bands is already over 1 at 0.3 eV, the lowest energy that is looked at, so no onset is given.", "The absorption of a small sphere of it in water has no strong, clear peak between 0.5 and 5 eV, but rises to 121 μm² per μm³ by 5 eV. The sphere's plasmon needs ε₁ near −3.5 and a small ε₂.", "From 7.79 eV to 8 eV, the highest that is looked at, ε₁ is negative for one polarisation and positive for another. But to count as hyperbolic it has to be larger in size than ε₂ in both, and no such range is 0.05 eV wide. Within that stretch it comes nearest at 7.99 eV, where ε is −0.17 + 3.0i along a, 0.05 + 3.0i along b and −0.12 + 3.1i along c.", "The remaining notes are on the crystal's structure and ground state.", "The magnetic order is undecided, since the lowest states are too close to rank with confidence. DFT often gives a metal weak moments that the real one lacks, so this one's may not be real.", "Spin–orbit coupling takes the ground state's largest spin moment from 0.76 to 0.53 μB."]}, "run_times": {"this_property": ["r²SCAN single point with independent-particle optics (7 atoms, 1,152 k-points, 134 bands, k·p interpolation between the k-points, spin-polarised): 2.0 min on 16 vCPUs (AMD EPYC)."]}}